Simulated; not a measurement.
{"formula": "Rb2RhCl6", "space_group": "Fm-3m", "property": "electric field gradients and quadrupole couplings", "method": {"name": "r²SCAN+rVV10", "program": "dft", "known_error": "In our tests on 74 crystals, none a known magnet or with a U, 83 quadrupole couplings lay typically 10% from the measured ones, but small ones can be far off, and in four salts with nearly degenerate d orbitals Fe's Mössbauer splittings were mostly 1.6 to 3 times too large."}, "notes": ["The gradients are for atoms at rest. Vzz is the tensor's principal value of largest size. A coupling is the size of eQVzz/h, for the isotope's tabulated quadrupole moment Q (Stone, IAEA, INDC(NDS)-0833, 2021).", "The gradients are those of the magnetic state, whose order, uneven filling of the orbitals or slight distortion can give a site a gradient or an asymmetry that the structure's symmetry forbids. Where it makes a site's atoms differ, the largest is given. An NQR line leaves out the hyperfine field of that order, which would split it.", "The remaining notes are on the crystal's structure and ground state.", "Without a U, r²SCAN+rVV10 can turn an insulating oxide or halide with moments into a metal.", "r²SCAN+rVV10 can give a metal moments that are too large, or that the real one lacks, and can choose the wrong order."], "caution": "The crystal's structure or ground state is in some doubt; see the notes after the results.", "structure": {"cell": {"a": 9.745}, "sites": [["Rb", "8c", 0.25, 0.25, 0.25], ["Rh", "4a", 0, 0, 0], ["Cl", "24e", 0.2385, 0, 0]], "relaxed_in": "r²SCAN+rVV10", "starting_structure": "a calculated one, made by putting other elements into a structure from the Materials Project or the Crystallography Open Database and relaxing it with the learned potential PET-OMat"}, "values": {"sites": {"Rb": {"Vzz_1e21_V_per_m2": 0.0}, "Rh": {"Vzz_1e21_V_per_m2": 0.0}, "Cl": {"Vzz_1e21_V_per_m2": 19.9, "asymmetry": 0.0, "Vzz_axis": "along ⟨100⟩ (towards a neighbouring Rh)", "isotope": "35Cl", "quadrupole_coupling_size_MHz": 39.4, "highest_NQR_line_MHz": 19.7}}}, "ground_state": {"method": "r²SCAN+rVV10", "program": "dft", "energy_above_hull_meV_per_atom": 0, "magnetic_order": "ferromagnetic"}, "notes_on_the_results": {"notes": ["Among the atoms of Cl, Vzz lies along 3 different directions.", "By Löwdin's projections, Cl's p orbital along the axis of Vzz holds 1.58 electrons, and the two across it 1.93 each on average. These counts move charge from anions to cations, so they compare only between sites with like neighbours, and to about 0.03 electron. In our tests such counts followed large changes of a gradient, but not always those of about 10%.", "The remaining notes are on the crystal's structure and ground state.", "The Rh ions lie on a symmetry axis and, by a rough count from the net moment, may have their d level partly filled. Uniform strains that split it led to no clearly lower state, but no run started from a Jahn–Teller distortion that alternates from ion to ion. So r²SCAN+rVV10 could have missed a gap that needs such a distortion, or an order of the orbitals or charges.", "The ground state leaves out spin–orbit coupling, which is strong on Rh, and can change or remove the moments, and with them the order and any gap."]}, "run_times": {"this_property": ["r²SCAN+rVV10 single point with electric field gradients, 2 runs (9 atoms, spin-polarised): 10 s (9×9×9 k-mesh) and 15 s (12×12×12 k-mesh) on 16 vCPUs (AMD EPYC).", "r²SCAN+rVV10 single point (9 atoms, 8×8×8 k-mesh, spin-polarised): 8 s on 16 vCPUs (AMD EPYC).", "Together these used 8.8 vCPU-minutes."]}}